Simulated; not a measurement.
{"series": "Guests put into the same voids of amorphous NbN, in which only the guest changes", "guest": "Cu", "host": "amorphous NbN", "what": "One extra Cu atom, put in turn into each cell's roomiest void and the roomiest that lies 4.5 Å or more from that, and the lowest way that was found out of the place in which it comes to rest. That can be the site of a host atom, which it has pushed away. These are single hops, often uphill or with neighbours moving too, and not a path across the film.", "method": "Plane-wave PAW DFT in our DFT code, in neutral cells at the host's own lattice, with a Gaussian smearing of 0.1 eV and no vibrational terms. r²SCAN relaxed the atoms to about 0.025 eV/Å, and ran climbing-image elastic bands to 0.06, at the one k-point (¼, ¼, ¼) and without the program's default test that a top has only one unstable direction. Its energies are single points with a search for lower electronic states, on a shifted 2×2×2 mesh, with a smooth cutoff centred on 510 eV, and are extrapolated to no smearing. PBEsol and RPBE have the same structures, scaled to the host's volume in that functional, with no relaxation or search of their own, so a very low barrier can come out negative. They start from r²SCAN's state, or for a foreign guest from V to Ni afresh, with a moment on it.", "search": "The learned potential PET-MAD-S 1.6 let the guest fall, up to six times, to any lower state that it found within 2 Å or behind a barrier under 0.3 eV. It then pulled it in up to 16 directions until it rested in a well 2 Å or more away, and relaxed up to six of those paths. r²SCAN ran up to four of the lowest. From r²SCAN's start, another learned potential then made bands to up to 32 points around the guest, and r²SCAN ran up to three of the lowest. Where r²SCAN met a lower start, both searches proposed again from there, for up to six rounds in all. r²SCAN's lowest band from the last start that moves the guest 1.8 Å or more is given, with any that ends in a well preferred. In 3 of the voids a like guest's result pointed to a much lower path or site, so its path, or its whole structure with this guest in its place, was tried too, with more rounds from any lower start. ", "definitions": "The solution energy is the cell's with the guest, less the host's and that of an atom of the guest's element. Where the host relaxed to a lower state once the guest was taken out, that state is the reference (host_settled_by_eV). The barrier is the path's top over its start, and the top over the element is the sum of those two. Any settling of the glass along the path counts in its top and end. Where the guest's resting place includes the chief moves of a still lower state, which the same cell reached once a guest was taken out in another run, that one is the reference (host_settled_in_another_run_by_eV). An element's reference is its crystal, relaxed in each functional: face-centred cubic Cu. A rate is (kT/h) exp(−barrier/kT), with that prefactor assumed, for a guest that is already at the start. It ignores the hop back, and so is no rate of diffusion. Neighbours lie within 0.45 Å of the sum of the two covalent radii. Charges and volumes are Bader's, and are null where the program warned of unstable basins at or beside the guest, and for Be, whose charges proved erratic. Moments are Hirshfeld's, and in a host that is otherwise no magnet a small one on the cell alone may be an artefact. atoms_near lists those within 3.6 Å of the guest, by their x, y and z from it in Å. band is at the one k-point, and gives each image's distance of the guest from its start in Å, and its energy in eV. Of the other bands, an unfinished one was usually stopped as too high, so its top is no saddle, and one to no well ends under 0.05 eV below its top. band's_warnings are the program's own codes. estimated_change_at_a_relaxed_volume_eV comes from the pressures and the bulk modulus, and isn't included in any value.", "lab_check": "This missed its check. It rests on three loose measurements of Cu's activation energy, with a mark of 25% on average. The last probably includes the energy of solution, and our mean top over the element is 58% under it. We found no value that we could use for amorphous Ta–N, Ta–Si–N, Ti–Si–N, W–N or a carbide. In 32 scored cases in metallic glasses the same barrier was on average 53% off, and too low in all. So these single hops' barriers and rates shouldn't be taken for those of long-range diffusion. No solution energy was checked.", "known_errors": "Sites differ, so in nitrides and carbides a case's mean solution energy has a standard error of about 0.24 eV (34% of its typical size), and its mean barrier one of 0.23 eV (18%). In other hosts those are 0.16 eV (26%) and 0.18 eV (16%). A missed path leaves a barrier too high, and a missed site leaves a solution energy too high and usually its barrier too low. A settling of the glass that no run exposed counts as binding, and leaves a solution energy too low. The later rounds of the search lowered the first round's top by over 0.1 eV in 161 of 791 voids. In 5% of hops the motion across the top is chiefly the host's, so the barrier of the guest's own step may differ. In 15 cases, a search twice as hard from another seed moved 90 solution energies by a mean of 0.24 eV (31% of their mean size): 22 down and 14 up by over 0.1 eV, and at worst by 2.0. It moved 88 barriers by a mean of 0.29 eV (22% of their mean size): 22 down and 24 up by over 0.1 eV, and at worst by 2.5. It moved those 15 cases' mean barriers by a mean of 0.16 eV (12% of their mean size). Going from the one k-point to the mesh moved 1309 barriers of voids and vacancies by a mean of 0.05 eV (5% of their mean size), and a 3×3×3 mesh then moved 16 voids' barriers by a mean of 0.02 eV (1% of their mean size). VASP's r²SCAN, on the same structures, differed from 23 barriers by a mean of 0.005 eV (0.5% of their mean size). The test of a top's order left 13 voids' barriers unchanged, 12 of them in metallic glasses. Three more, in trial cells of nitrides, gave no comparison, as the repeat found a lower start. No larger cell was tried.", "the_host": {"cells": "3 periodic cells with no surface, chosen from four or five for a low energy and no strong Bragg peak, though so small a cell can be partly ordered or demixed. Learned potentials quenched them from the melt (NEP89, under 1 GPa, at about 100 K/ps; PET-MAD-S 1.6 at about 200 K/ps), with springs to keep hot anions from pairing. The learned PET-MAD-S 1.6 annealed each briefly and kept whichever of 500 or more local disturbances, swaps of unlike atoms among them, lowered it, and r²SCAN relaxed it to about zero stress. Such a glass can still settle further, and a deposited film can be more porous, less pure or crystalline.", "atoms_in_a_cell": {"N": 56, "Nb": 56}, "in_r²SCAN_without_spin": {"density_g_cm3": 7.47, "one_cell's_rough_bulk_modulus_GPa": 240, "states_at_the_Fermi_level_per_eV_and_atom": 0.36, "mean_Bader_charges_e": {"N": -1.64, "Nb": 1.64}}}, "over_the_voids": {"solution_energy_eV": {"count": 6, "mean": {"r²SCAN": 0.52, "PBEsol": 0.24, "RPBE": 0.68}, "r²SCAN's_range": [0.17, 1.11], "r²SCAN's_standard_error": 0.13, "methods'_agreement_beyond_0.05_eV": {"on_each_member's_sign": {"agree": 4, "disagree": 1, "too_close_to_tell": 1}, "on_each_pair's_order": {"agree": 9, "disagree": 2, "too_close_to_tell": 4}}}, "barrier_eV": {"count": 6, "mean": {"r²SCAN": 2.08, "PBEsol": 2.1, "RPBE": 1.9}, "r²SCAN's_range": [2.65], "r²SCAN's_standard_error": 0.24, "methods'_agreement_beyond_0.05_eV": {"on_each_member's_sign": {"agree": 6, "disagree": 0}, "on_each_pair's_order": {"agree": 13, "disagree": 1, "too_close_to_tell": 1}}}, "top_over_the_element_eV": {"count": 6, "mean": {"r²SCAN": 2.6, "PBEsol": 2.33, "RPBE": 2.58}, "r²SCAN's_range": [3.03], "r²SCAN's_standard_error": 0.19, "methods'_agreement_beyond_0.05_eV": {"on_each_member's_sign": {"agree": 6, "disagree": 0}, "on_each_pair's_order": {"agree": 12, "disagree": 1, "too_close_to_tell": 2}}}}, "voids": [{"cell": 1, "doubts": ["Some of these results are doubtful; see the notes after them."], "solution_energy_eV": {"r²SCAN": 1.11, "PBEsol": 0.97, "RPBE": 1.31}, "barrier_eV": {"r²SCAN": 1.69, "PBEsol": 1.33, "RPBE": 1.55}, "top_over_the_element_eV": {"r²SCAN": 2.8, "PBEsol": 2.3, "RPBE": 2.86}, "end_over_start_eV": {"r²SCAN": 0.96, "PBEsol": 0.62, "RPBE": 0.86}, "log10_of_the_hop's_rate_per_s": {"100 °C": {"r²SCAN": -10.0, "PBEsol": -5.0, "RPBE": -8.0, "spread": 5.0}, "400 °C": {"r²SCAN": 0.5, "PBEsol": 3.2, "RPBE": 1.6, "spread": 2.7}}, "in_r²SCAN": {"start's_distance_from_the_void_Å": 0.3, "at_the_start": {"neighbours": {"N": {"count": 3, "shortest_Å": 1.94, "mean_Å": 2.07}, "Nb": {"count": 9, "shortest_Å": 2.69, "mean_Å": 2.83}}, "charge_e": 0.15, "volume_Å³": 11.1, "moment_μB": 0.0}, "host_atoms_displaced_over_1_Å_at_the_start": {}, "rise_in_the_cell's_pressure_on_insertion_GPa": 0.84, "estimated_change_at_a_relaxed_volume_eV": {"solution_energy": -0.01, "barrier": 0.01}, "at_the_top": {"neighbours": {"N": {"count": 2, "shortest_Å": 1.99, "mean_Å": 2.07}, "Nb": {"count": 7, "shortest_Å": 2.6, "mean_Å": 2.94}}, "charge_e": -0.09, "volume_Å³": 14.9, "moment_μB": 0.0, "atoms_near": "N 0.30 -0.93 -1.73; N 0.96 1.92 -0.09; Nb -0.41 2.06 1.53; Nb -1.44 -1.96 0.95; Nb 2.28 -1.14 -1.17; N 1.29 0.89 2.47; Nb -1.61 -0.62 -2.39; N 3.02 0.36 0.12; Nb 0.12 -0.84 2.94; Nb -3.14 0.46 0.00; N -2.37 1.32 -1.72; N -2.79 -1.49 -0.90; Nb 2.54 1.65 -1.43; N -2.49 2.07 1.17; N -0.78 -3.34 -0.50; Nb 2.90 -0.64 2.03"}, "moving_most_across_the_top": "N, 3.8 Å from the guest", "at_the_end": {"neighbours": {"N": {"count": 2, "shortest_Å": 1.98, "mean_Å": 2.06}, "Nb": {"count": 7, "shortest_Å": 2.59, "mean_Å": 2.94}}, "charge_e": -0.06, "volume_Å³": 14.8, "moment_μB": 0.0}, "jump_Å": 2.16, "neighbours_left_behind": 7, "other_atoms_that_moved_over_1_Å": ["N 4.3", "Nb 1.7", "N 1.4"], "band": [[0.0, 0.0], [0.1, 0.53], [0.2, 1.3], [0.3, 1.57], [0.5, 0.79], [1.1, 0.9], [1.4, 1.11], [1.9, 1.4], [2.1, 1.49], [2.2, 1.76], [2.2, 1.07]], "other_bands'_tops_eV": ["2.64", "2.69", "2.69", "3.38 (unfinished)", "3.50 (unfinished)"], "moved_with_spin": false, "rise_in_the_cell's_pressure_from_start_to_top_GPa": -0.53}, "notes_on_the_results": {"doubts": ["The motion across the top is chiefly that of other atoms, so the barrier of the hopping atom's own step may differ."]}}, {"cell": 1, "solution_energy_eV": {"r²SCAN": 0.43, "PBEsol": 0.28, "RPBE": 0.56}, "barrier_eV": {"r²SCAN": 2.6, "PBEsol": 2.55, "RPBE": 2.4}, "top_over_the_element_eV": {"r²SCAN": 3.03, "PBEsol": 2.83, "RPBE": 2.97}, "end_over_start_eV": {"r²SCAN": 2.42, "PBEsol": 2.41, "RPBE": 2.31}, "log10_of_the_hop's_rate_per_s": {"100 °C": {"r²SCAN": -22.2, "PBEsol": -21.6, "RPBE": -19.6, "spread": 2.6}, "400 °C": {"r²SCAN": -6.3, "PBEsol": -6.0, "RPBE": -4.9, "spread": 1.4}}, "in_r²SCAN": {"start's_distance_from_the_void_Å": 0.5, "at_the_start": {"neighbours": {"N": {"count": 1, "shortest_Å": 2.06, "mean_Å": 2.06}, "Nb": {"count": 8, "shortest_Å": 2.63, "mean_Å": 2.81}}, "charge_e": -0.6, "volume_Å³": 15.7, "moment_μB": 0.0}, "host_atoms_displaced_over_1_Å_at_the_start": {"N": 2, "Nb": 1}, "rise_in_the_cell's_pressure_on_insertion_GPa": 1.0, "estimated_change_at_a_relaxed_volume_eV": {"solution_energy": -0.02, "barrier": -0.06}, "at_the_top": {"neighbours": {"N": {"count": 1, "shortest_Å": 2.4, "mean_Å": 2.4}, "Nb": {"count": 5, "shortest_Å": 2.38, "mean_Å": 2.51}}, "charge_e": -0.5, "volume_Å³": 15.4, "moment_μB": 0.0}, "moving_most_across_the_top": "the guest", "at_the_end": {"neighbours": {"N": {"count": 2, "shortest_Å": 2.01, "mean_Å": 2.19}, "Nb": {"count": 5, "shortest_Å": 2.41, "mean_Å": 2.51}}, "charge_e": -0.37, "volume_Å³": 14.3, "moment_μB": 0.0}, "jump_Å": 2.16, "neighbours_left_behind": 5, "other_atoms_that_moved_over_1_Å": [], "band": [[0.0, 0.0], [0.2, 0.14], [0.6, 0.68], [0.9, 1.43], [1.3, 2.35], [1.6, 2.58], [1.9, 2.49], [2.2, 2.41]], "other_bands'_tops_eV": ["2.58", "2.58", "3.10", "3.94 (unfinished)"], "moved_with_spin": false, "rise_in_the_cell's_pressure_from_start_to_top_GPa": 1.1}}, {"cell": 2, "took_the_site_of_a_host_atom": "Nb", "barrier_eV": {"PBEsol": 1.17, "RPBE": 1.12}, "end_over_start_eV": {"PBEsol": 1.1, "RPBE": 1.14}, "log10_of_the_hop's_rate_per_s": {"100 °C": {"r²SCAN": -2.4, "PBEsol": -2.9, "RPBE": -2.3, "spread": 0.6}, "400 °C": {"r²SCAN": 4.7, "PBEsol": 4.4, "RPBE": 4.7, "spread": 0.3}}, "host_settled_in_another_run_by_eV": {"r²SCAN": 0.34}, "in_r²SCAN": {"start's_distance_from_the_void_Å": 2.5, "at_the_start": {"neighbours": {"N": {"count": 2, "shortest_Å": 2.02, "mean_Å": 2.02}, "Nb": {"count": 8, "shortest_Å": 2.61, "mean_Å": 2.87}}, "charge_e": -0.07, "volume_Å³": 13.3, "moment_μB": 0.0}, "host_atoms_displaced_over_1_Å_at_the_start": {"Nb": 1}, "rise_in_the_cell's_pressure_on_insertion_GPa": -0.43, "estimated_change_at_a_relaxed_volume_eV": {"solution_energy": 0.0, "barrier": 0.0}, "at_the_top": {"neighbours": {"N": {"count": 4, "shortest_Å": 2.19, "mean_Å": 2.27}, "Nb": {"count": 7, "shortest_Å": 2.79, "mean_Å": 2.97}}, "charge_e": 0.57, "volume_Å³": 11.6, "moment_μB": 0.0, "atoms_near": "N 1.39 -1.39 -0.97; N 1.22 -0.43 1.87; N -1.63 -0.84 -1.37; N 0.59 2.19 0.48; N 0.87 1.41 -2.12; N -2.23 0.35 1.52; Nb -1.21 2.17 1.28; Nb -0.06 -1.46 -2.44; Nb 2.40 0.23 -1.64; Nb 2.40 1.20 1.22; N -1.51 -2.36 1.07; Nb -2.96 0.35 -0.41; Nb 2.32 -1.90 0.79; Nb -0.21 -1.84 2.54"}, "moving_most_across_the_top": "the guest", "at_the_end": {"neighbours": {"N": {"count": 3, "shortest_Å": 2.05, "mean_Å": 2.12}, "Nb": {"count": 8, "shortest_Å": 2.72, "mean_Å": 2.96}}, "charge_e": 0.46, "volume_Å³": 11.4, "moment_μB": 0.0}, "jump_Å": 3.3, "neighbours_left_behind": 8, "other_atoms_that_moved_over_1_Å": [], "band": [[0.0, 0.0], [0.1, 0.04], [0.7, 0.38], [1.4, 0.7], [2.2, 1.0], [2.7], [3.4, 0.82], [3.3, 0.89]], "band's_warnings": ["neb_end_point"], "other_bands'_tops_eV": ["1.92", "2.02"], "proposed_paths_that_gave_no_band": 1, "moved_with_spin": false, "rise_in_the_cell's_pressure_from_start_to_top_GPa": -0.22}}, {"cell": 2, "doubts": ["Some of these results are doubtful; see the notes after them."], "solution_energy_eV": {"r²SCAN": 0.35, "PBEsol": 0.21, "RPBE": 0.47}, "barrier_eV": {"r²SCAN": 2.42, "PBEsol": 2.33, "RPBE": 2.26}, "top_over_the_element_eV": {"r²SCAN": 2.77, "PBEsol": 2.54, "RPBE": 2.73}, "end_over_start_eV": {"r²SCAN": 2.04, "PBEsol": 1.97, "RPBE": 1.87}, "log10_of_the_hop's_rate_per_s": {"100 °C": {"r²SCAN": -19.8, "PBEsol": -18.5, "RPBE": -17.6, "spread": 2.2}, "400 °C": {"r²SCAN": -5.0, "PBEsol": -4.3, "RPBE": -3.8, "spread": 1.2}}, "host_settled_by_eV": {"r²SCAN": 1.07}, "in_r²SCAN": {"start's_distance_from_the_void_Å": 1.4, "at_the_start": {"neighbours": {"N": {"count": 1, "shortest_Å": 1.97, "mean_Å": 1.97}, "Nb": {"count": 8, "shortest_Å": 2.67, "mean_Å": 2.96}}, "charge_e": -0.14, "volume_Å³": 15.8, "moment_μB": 0.0}, "host_atoms_displaced_over_1_Å_at_the_start": {"Nb": 1}, "rise_in_the_cell's_pressure_on_insertion_GPa": 0.36, "estimated_change_at_a_relaxed_volume_eV": {"solution_energy": 0.02, "barrier": 0.02}, "at_the_top": {"neighbours": {"N": {"count": 3, "shortest_Å": 1.98, "mean_Å": 2.14}, "Nb": {"count": 5, "shortest_Å": 2.44, "mean_Å": 2.57}}, "charge_e": 0.23, "volume_Å³": 11.4, "moment_μB": 0.0, "atoms_near": "N 0.96 -0.27 1.71; N -1.26 -1.60 0.50; N -1.91 1.32 0.29; Nb -1.39 0.06 2.00; Nb 2.43 0.35 0.07; Nb -2.06 -0.38 -1.32; N 1.93 -1.43 -0.95; Nb 0.97 -0.11 -2.43; N 1.63 1.69 -1.32; N -0.82 1.09 -2.46; Nb 1.26 -2.43 0.90; Nb -1.34 -3.18 -0.85"}, "moving_most_across_the_top": "the guest", "at_the_end": {"neighbours": {"N": {"count": 2, "shortest_Å": 1.94, "mean_Å": 1.95}, "Nb": {"count": 7, "shortest_Å": 2.46, "mean_Å": 2.66}}, "charge_e": -0.17, "volume_Å³": 12.6, "moment_μB": 0.0}, "jump_Å": 3.49, "neighbours_left_behind": 7, "other_atoms_that_moved_over_1_Å": [], "band": [[0.0, 0.0], [0.0, 0.25], [0.1, 0.22], [0.6, 0.47], [1.0, 1.05], [1.6, 1.87], [2.2, 2.36], [3.0, 2.11], [3.5, 2.0]], "other_bands'_tops_eV": ["2.36", "2.36", "3.87 (unfinished)", "4.05 (unfinished)"], "moved_with_spin": false, "rise_in_the_cell's_pressure_from_start_to_top_GPa": 1.05}, "notes_on_the_results": {"doubts": ["The host settled by 1.1 eV around this guest, so its cell is no longer quite the one that other guests met."]}}, {"cell": 3, "solution_energy_eV": {"r²SCAN": 0.41, "PBEsol": -0.3, "RPBE": 0.46}, "barrier_eV": {"r²SCAN": 1.99, "PBEsol": 2.39, "RPBE": 1.66}, "top_over_the_element_eV": {"r²SCAN": 2.4, "PBEsol": 2.08, "RPBE": 2.12}, "end_over_start_eV": {"r²SCAN": 0.5, "PBEsol": 0.44, "RPBE": 0.43}, "log10_of_the_hop's_rate_per_s": {"100 °C": {"r²SCAN": -13.9, "PBEsol": -19.4, "RPBE": -9.5, "spread": 9.9}, "400 °C": {"r²SCAN": -1.7, "PBEsol": -4.7, "RPBE": 0.7, "spread": 5.4}}, "in_r²SCAN": {"start's_distance_from_the_void_Å": 1.5, "at_the_start": {"neighbours": {"N": {"count": 2, "shortest_Å": 1.93, "mean_Å": 2.05}, "Nb": {"count": 7, "shortest_Å": 2.8, "mean_Å": 3.0}}, "charge_e": 0.02, "volume_Å³": 15.1, "moment_μB": 0.0}, "host_atoms_displaced_over_1_Å_at_the_start": {"N": 4, "Nb": 3}, "rise_in_the_cell's_pressure_on_insertion_GPa": -0.74, "estimated_change_at_a_relaxed_volume_eV": {"solution_energy": -0.01, "barrier": -0.14}, "at_the_top": {"neighbours": {"N": {"count": 3, "shortest_Å": 1.95, "mean_Å": 2.04}, "Nb": {"count": 8, "shortest_Å": 2.78, "mean_Å": 3.03}}, "charge_e": 0.5, "volume_Å³": 12.5, "moment_μB": 0.0}, "moving_most_across_the_top": "Nb, 2.8 Å from the guest", "at_the_end": {"neighbours": {"N": {"count": 3, "shortest_Å": 1.92, "mean_Å": 2.06}, "Nb": {"count": 7, "shortest_Å": 2.74, "mean_Å": 3.05}}, "charge_e": 0.51, "volume_Å³": 13.0, "moment_μB": 0.0}, "jump_Å": 3.05, "neighbours_left_behind": 6, "other_atoms_that_moved_over_1_Å": ["Nb 2.2", "Nb 1.2"], "band": [[0.0, 0.0], [0.1, 0.11], [0.5, 0.21], [1.5, 0.66], [2.1, 1.09], [3.0, 2.02], [2.9, 1.42], [2.8, 0.72], [2.9, 0.75], [3.0, 0.33], [3.0, 0.5]], "band's_warnings": ["neb_end_point"], "other_bands'_tops_eV": ["3.04 (unfinished)", "3.40 (unfinished)", "4.73 (unfinished)"], "moved_with_spin": false, "rise_in_the_cell's_pressure_from_start_to_top_GPa": 3.52}}, {"cell": 3, "took_the_site_of_a_host_atom": "Nb", "doubts": ["Some of these results are doubtful; see the notes after them."], "solution_energy_eV": {"r²SCAN": 0.17, "PBEsol": 0.02, "RPBE": 0.42}, "barrier_eV": {"r²SCAN": 2.65, "PBEsol": 2.82, "RPBE": 2.41}, "top_over_the_element_eV": {"r²SCAN": 2.82, "PBEsol": 2.84, "RPBE": 2.83}, "end_over_start_eV": {"r²SCAN": 1.33, "PBEsol": 1.38, "RPBE": 1.25}, "log10_of_the_hop's_rate_per_s": {"100 °C": {"r²SCAN": -23.0, "PBEsol": -25.2, "RPBE": -19.6, "spread": 5.6}, "400 °C": {"r²SCAN": -6.7, "PBEsol": -7.9, "RPBE": -4.9, "spread": 3.0}}, "host_settled_by_eV": {"r²SCAN": 1.09}, "in_r²SCAN": {"start's_distance_from_the_void_Å": 2.2, "at_the_start": {"neighbours": {"N": {"count": 2, "shortest_Å": 1.99, "mean_Å": 2.08}, "Nb": {"count": 8, "shortest_Å": 2.53, "mean_Å": 2.94}}, "charge_e": -0.16, "volume_Å³": 14.5, "moment_μB": 0.0}, "host_atoms_displaced_over_1_Å_at_the_start": {"N": 3, "Nb": 2}, "rise_in_the_cell's_pressure_on_insertion_GPa": 0.14, "estimated_change_at_a_relaxed_volume_eV": {"solution_energy": -0.01, "barrier": -0.21}, "at_the_top": {"neighbours": {"Nb": {"count": 6, "shortest_Å": 2.26, "mean_Å": 2.7}}, "charge_e": -0.49, "volume_Å³": 16.9, "moment_μB": 0.0, "atoms_near": "Nb 2.26 0.03 -0.03; Nb -1.06 -0.94 -1.93; Nb -2.21 0.10 1.05; N -0.93 1.60 1.68; N -0.88 -1.23 2.06; N -2.49 0.49 -0.98; Nb 0.39 0.38 2.71; Nb 1.04 -2.25 1.79; N 2.26 1.11 -1.84; N 1.90 1.57 1.99; Nb -1.80 -2.59 0.78; N 2.74 -1.53 -1.43; Nb 1.69 -0.58 -2.96; Nb 0.40 3.16 1.57; N 0.40 -2.25 -2.74"}, "moving_most_across_the_top": "the guest", "at_the_end": {"neighbours": {"N": {"count": 3, "shortest_Å": 2.13, "mean_Å": 2.25}, "Nb": {"count": 9, "shortest_Å": 2.5, "mean_Å": 2.77}}, "charge_e": -0.22, "volume_Å³": 12.5, "moment_μB": 0.0}, "jump_Å": 3.89, "neighbours_left_behind": 7, "other_atoms_that_moved_over_1_Å": ["N 2.1"], "band": [[0.0, 0.0], [0.1, 0.15], [0.1, 1.15], [0.1, 1.19], [0.1, 0.69], [0.5, 1.19], [1.2, 2.11], [1.9, 2.88], [2.7, 2.31], [3.2, 2.35], [3.9, 1.48]], "other_bands'_tops_eV": ["3.09", "1.58 (to no well)", "3.71 (unfinished)", "3.74 (unfinished)", "3.74 (unfinished)", "5.54 (unfinished)"], "proposed_paths_that_gave_no_band": 1, "moved_with_spin": false, "rise_in_the_cell's_pressure_from_start_to_top_GPa": 2.13}, "notes_on_the_results": {"doubts": ["The host settled by 1.1 eV around this guest, so its cell is no longer quite the one that other guests met."]}}], "run_times": ["a search for paths on the learned potential PET-MAD-S 1.6 (113 atoms): 5,055 s on 16 vCPUs (AMD EPYC).", "r²SCAN relaxations and elastic bands in our DFT code, for a guest in a void, 16 runs (113 atoms): 29 to 112 s each on one H200.", "searches for saddles and their ends with a learned potential, and not DFT, 9 runs (113 atoms): 26 to 123 s each on one shared H100.", "r²SCAN relaxations and elastic bands in our DFT code, for a guest in a void, 6 runs (113 atoms): 13 to 45 s each on one H100.", "searches for lower electronic states, and single points in r²SCAN, PBEsol and RPBE, in our DFT code, 3 runs (113 atoms): 76 to 80 s each on one H100.", "a search for paths on the learned potential PET-MAD-S 1.6, 3 runs (113 atoms): 1,148 to 2,431 s each on 4 vCPUs (AMD EPYC).", "searches for lower electronic states, and single points in r²SCAN, PBEsol and RPBE, in our DFT code, 8 runs (112 to 113 atoms): 28 to 97 s each on one H200.", "r²SCAN relaxation of an element's crystal in our DFT code (1 atoms): 9 s on 8 vCPUs (AMD EPYC).", "PBEsol relaxation of an element's crystal in our DFT code (1 atoms): 7 s on 8 vCPUs (AMD EPYC).", "RPBE relaxation of an element's crystal in our DFT code (1 atoms): 8 s on 8 vCPUs (AMD EPYC)."]}